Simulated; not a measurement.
{"formula": "NiSi", "space_group": "Pnma", "property": "relaxed structure and ground state", "method": {"name": "r²SCAN+D3", "program": "dft", "in_general": "The crystal is relaxed with density functional theory in a plane-wave PAW code, using r²SCAN+D3, with spin. That is r²SCAN, a meta-GGA functional, with the D3(BJ) correction for dispersion forces. DFT starts from a learned potential's guess (PET-MAD or PET-OMat) where that lies near the starting structure, and from the starting structure too where the guess goes far. A few collinear magnetic orders are tried wherever a moment survives, and the relaxation keeps the starting symmetry unless such an order lowers it. All this is at 0 K, for perfectly ordered crystals, without zero-point energy, spin–orbit coupling or a Hubbard U. D3 adds an attraction between pairs of atoms, whose strength goes by their elements and their numbers of neighbours. It is used with Becke–Johnson damping and without its three-body term. D4 has one, but its pair terms differ too, since they depend on charges and have other fitted numbers. In the binding between layers, chains or molecules, that difference outweighed the triples in about half of 38 crystals that we compared. For some elements the pairs' strength can change abruptly with the number of neighbours, which put steps of up to 75 meV per atom in the energies of their measured crystals as we scaled the cells. Such steps turned up with Cr, Mn, Fe, Co, Ni, Ge, Mo, Tc, Ru, Pd, In, Sn, W, Re, Tl and Pb, though seldom with some of them."}, "notes": ["The dispersion term of r²SCAN+D3 can change abruptly with an atom's number of neighbours. As we scaled measured crystals' cells, this put steps of up to 15 meV per atom in the energies of some with Ni. We didn't check this crystal or its elements' references for such a step. One could make its cell and energy wrong."], "structure": {"cell": {"a": 5.08, "b": 3.338, "c": 5.522}, "sites": [["Ni", "4c", 0.0085, 0.25, 0.188], ["Si", "4c", 0.178, 0.25, 0.5846]], "relaxed_in": "r²SCAN+D3", "starting_structure": "a measured one from the Crystallography Open Database", "before_relaxation": {"space_group": "Pnma", "cell": {"a": 5.173, "b": 3.338, "c": 5.605}, "sites": [["Ni", "4c", 0.0078, 0.25, 0.1875], ["Si", "4c", 0.1787, 0.25, 0.5825]]}}, "values": {"volume_Å3_per_atom": 11.71, "density_g_per_cm3": 6.15, "formation_energy_eV_per_atom": -0.512, "band_gap_eV": 0.0, "magnetic_order": "none"}, "measured": ["Measured at an unlisted temperature: a = 5.173 Å, b = 3.338 Å and c = 5.605 Å (Lord et al., Journal of Applied Crystallography, 2015; COD 2300558). The relaxed volume is 3.2% smaller. In the measured cell, the relaxed fractional coordinates put every atom within 0.02 Å of its measured place."], "notes_on_the_results": {"notes": ["Relaxed NiSi: space group Pnma, 8 atoms in the primitive cell, 11.71 Å³ per atom, 6.15 g/cm³", "Neighbours: Ni has 6 Si at 2.26 to 2.38 Å and 4 Ni (2 at 2.63 and 2 at 2.67 Å). Si has 6 Ni at 2.26 to 2.38 Å and 2 Si at 2.63 Å.", "Formation energy: −0.512 eV per atom, from ferromagnetic fcc Ni (space group Fm-3m) and Si (space group Fd-3m).", "Magnetism: no moments. No lower state came from starting with parallel spins.", "Band gap (r²SCAN+D3): none, so it is a metal. Its electrons could fill whole bands, but these overlap the next by at least 1.93 eV. The density of states at the Fermi level, averaged over about 0.1 eV, is 0.24 per eV per atom."]}, "run_times": {"this_calculation": ["r²SCAN+D3 single point, 5 runs (8 atoms): from 10 s (350 k-points, light settings) to 50 s (350 k-points, spin-polarised, light settings) on 4 vCPUs (Intel Xeon), summing to 2.3 min.", "r²SCAN+D3 relaxation (8 atoms, 400 k-points, 10 steps): 60 s on 16 vCPUs (Intel Xeon).", "r²SCAN+D3 single point with band energies (8 atoms, 480 k-points, bands at 390 k-points): 11 s on 16 vCPUs (Intel Xeon).", "s-dftd3, D3 dispersion energies at several volumes (8 atoms): 1 s on 4 vCPUs (AMD EPYC).", "Together these used 28 vCPU-minutes."]}}